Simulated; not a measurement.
{"formula": "NiCuSn", "space_group": "P4_2/mmc", "property": "orbital make-up of the electronic states", "method": {"name": "r²SCAN, with Löwdin's projections of the states", "program": "our DFT code", "known_error": "In our tests on 61 crystals, our DFT code and VASP agreed within 0.05 eV on a centre and 1 point on a share nine times in ten, but another choice of orbitals often changes a share by 10 to 60% of itself, and typically moves a centre by 0.1 eV, or by 0.3 for an early metal's d and 0.7 for a metal's p."}, "notes": ["Our DFT code projects the states on free atoms' orbitals, made orthogonal by Löwdin's method, and our own script averages over energy, so counts and shares are approximate.", "A shell's centre is the mean energy of the middle 80% of its filled states, over all its element's atoms, and its marks are the means around their 10% and 90% points. Its count includes its share of the bonds, so a formally empty shell has one too.", "Energies are from the Fermi level, and states are counted down to −12 eV, or −17 for Sn 5s and Sn 5p. A shell may have gaps between its marks, so its centre is a mean and needn't be a level. Weight in a distant band can pull a mark far out, and the centre too.", "Densities of states are of both spins, and are converged to about 5%, except beside narrow peaks and in dips. Those at the Fermi level are averaged over about 0.1 eV, so beside a steep edge they take in its tail.", "The rest of the states lies in shells that aren't named, such as most elements' outer s, or in no orbital, as between the atoms. Most metals' empty p shells aren't projected on, so their neighbours' counts and shares take in part of that weight.", "These states are calculated without spin–orbit coupling, which would split Sn 5p."], "values": {"filled_shells": {"Ni 3d": {"electrons_per_atom": 9.0, "centre_eV": -2.21, "lower_mark_eV": -3.9, "upper_mark_eV": -1.0}, "Cu 3d": {"electrons_per_atom": 9.8, "centre_eV": -3.02, "lower_mark_eV": -4.1, "upper_mark_eV": -1.8}, "Sn 5s": {"electrons_per_atom": 1.5, "centre_eV": -8.09, "lower_mark_eV": -10.0, "upper_mark_eV": -3.3}, "Sn 5p": {"electrons_per_atom": 3.0, "centre_eV": -3.69, "lower_mark_eV": -6.4, "upper_mark_eV": -0.8}}, "states_at_the_fermi_level_per_eV_per_atom": 0.4, "mean_states_per_eV_per_atom_in_ranges_from_the_fermi_level": {"−1.5 to 0 eV": 0.66, "−0.3 to 0 eV": 0.48, "0 to 0.3 eV": 0.37, "0 to 1.5 eV": 0.38}, "shares_at_the_fermi_level_percent": {"Ni 3d": 42, "Sn 5p": 37, "Cu 3d": 8, "Sn 5s": 4, "the rest": 10}, "states_at_the_fermi_level_per_eV_per_atom_of_its_element": {"Ni 3d": 0.5, "Cu 3d": 0.098, "Sn 5s": 0.049, "Sn 5p": 0.44}}, "structure": {"cell": {"a": 4.246, "c": 5.374}, "sites": [["Ni", "2e", 0, 0, 0.25], ["Cu", "2c", 0, 0.5, 0], ["Sn", "2d", 0, 0.5, 0.5]], "relaxed_in": "r²SCAN", "starting_structure": "a calculated one from the Alexandria database"}, "ground_state": {"method": "r²SCAN", "program": "our DFT code", "energy_above_hull_meV_per_atom": 92, "magnetic_order": "none"}, "notes_on_the_results": {"notes": ["Within 1.5 eV of the Fermi level the density of states, per eV and atom and averaged over about 0.1 eV, is highest (1.27) at the lower end of that range. Within 1.5 eV of the Fermi level it is lowest (0.31) at +1.40 eV."]}, "run_times": {"this_property": ["Our DFT code, r²SCAN single point with density of states (6 atoms, 567 k-points, 3,072-point k-mesh for the density of states): 36 s on 4 vCPUs (Intel Xeon)."]}}